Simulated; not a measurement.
{"formula": "Mg2NbN3", "space_group": "C2/c", "property": "self-trapping of a carrier as a small polaron", "of": {"carrier": "electron"}, "method": {"name": "r²SCAN supercell at one k-point, searched from several distortions in PBEsol, with the carrier's self-interaction avoided by taking its energy from an orbital of the distorted, neutral cell and its forces from a run with a twentieth of it", "program": "VASP 6.6.1, with our DFT code for the permittivities", "known_error": "In 34 cases in oxides and halides, of which only three were free holes, it agreed with measurement on whether a carrier traps itself."}, "notes": ["A starting distortion around a single atom was calculated for Nb, and for no other element.", "The remaining notes are on the crystal's structure and ground state.", "The gap in r²SCAN is typically 20 to 30% too narrow, by our tests."], "structure": {"cell": {"a": 9.485, "b": 6.153, "c": 5.7, "beta": 117.83}, "sites": [["Mg", "8f", 0.1649, 0.0806, 0.0772], ["Nb", "4e", 0, 0.4106, 0.25], ["N", "4e", 0, 0.0995, 0.25], ["N", "8f", 0.1563, 0.4303, 0.0736]], "relaxed_in": "r²SCAN", "starting_structure": "a calculated one from the Materials Project"}, "values": {"trapping_energy_eV": 0.0}, "ground_state": {"method": "r²SCAN", "program": "our DFT code", "energy_above_hull_meV_per_atom": 0, "magnetic_order": "none"}, "notes_on_the_results": {"notes": ["The supercell has 72 atoms, and its images lie 9.5 Å apart. In that cell, at one mean-value k-point, away from Γ, VASP relaxed two starting distortions with PBEsol, in which none bound the electron, and then the likeliest of them with r²SCAN. In r²SCAN, at that k-point, the undistorted cell's lowest empty orbital is 83% on Nb and 15% on N, counting only what lies within spheres about the atoms, which would miss much of it if it is s-like.", "No self-trapped electron was found. From the likeliest starting structure it spread too far to count as localised in both functionals, even when the forces that it exerts on the atoms were artificially increased. So the trapping energy is given as 0. A large polaron, wider than the cell, isn't ruled out."]}, "run_times": {"this_property": ["Our DFT code, r²SCAN single point (12 atoms, 60 k-points): 6 s on 4 vCPUs (Intel Xeon 6975P-C).", "Our DFT code, r²SCAN DFPT Γ-point phonons, permittivity and Born charges with their ground state (12 atoms, 105 k-points, further k-points of its own for the field's response): 44 s on 16 vCPUs (Intel Xeon).", "pydefect, finite-size charge corrections: 3 s on 4 vCPUs (AMD EPYC)."]}}